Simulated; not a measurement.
{"formula": "Co2Ti3Nb(PO4)6", "space_group": "R3", "property": "refractive index and optical absorption", "method": {"name": "r²SCAN+U by independent particles, moved to HSE06's gap, without excitons, local fields, phonons or spin–orbit coupling", "program": "dft", "known_error": "We have no test on magnets, and in our tests on 54 other crystals with direct gaps over 1.2 eV, it missed the refractive index measured below the gap by 3% on average."}, "notes": ["In a magnet one shift for all transitions is crude, and those within an ion's own shell, which colour many such crystals, are missing.", "The onsets share the error of HSE06's gap. In our tests on 44 magnetic insulators of 3d metals, HSE06 missed the measured gap, mostly an edge of absorption, by 0.7 eV on average, and was usually too wide.", "The remaining notes are on the crystal's structure and ground state.", "In our tests on oxides, the gap in r²SCAN with a U missed measured ones by 0.5 eV on average, and was about as often too wide as too narrow.", "r²SCAN+U can choose the wrong magnetic order, or give one to a crystal that really has none."], "caution": "Some of these results are doubtful; see the notes after them.", "values": {"refractive_index_at_long_wavelengths": 2.01, "electronic_permittivity": 4.03, "refractive_index_at_589_nm": 1.64, "refractive_index_at_589_nm_by_polarisation": {"across c": 1.84, "along c": 1.15}, "birefringence_at_long_wavelengths": 0.495, "birefringence_at_589_nm": 0.688, "abbe_number": null, "onset_of_direct_absorption_at_1_per_μm_eV": 1.5, "onset_above_band_gap_eV": 0.01, "onset_of_direct_absorption_at_10_per_μm_eV": 1.5, "direct_absorption_at_589_nm_per_μm": 1.9, "efficiency_of_an_ideal_solar_cell_0.5_μm_thick_by_direct_absorption_percent": 22.6}, "structure": {"cell": {"a": 8.703, "c": 20.484}, "sites": [["Co", "3a", 0, 0, -0.0095], ["Co", "3a", 0, 0, 0.4941], ["Ti", "3a", 0, 0, 0.136], ["Ti", "3a", 0, 0, 0.3557], ["Ti", "3a", 0, 0, 0.6352], ["Nb", "3a", 0, 0, 0.8556], ["P", "9b", 0.0032, 0.2968, 0.7435], ["P", "9b", 0.007, 0.7155, 0.2449], ["O", "9b", -0.0091, 0.8104, 0.1846], ["O", "9b", 0.0132, 0.1957, 0.8043], ["O", "9b", 0.0063, 0.8075, 0.3069], ["O", "9b", 0.0213, 0.191, 0.4207], ["O", "9b", 0.0146, 0.8242, 0.9159], ["O", "9b", 0.1342, 0.4688, 0.3491], ["O", "9b", 0.167, 0.4848, 0.7396], ["O", "9b", 0.171, 0.6961, 0.235]], "relaxed_in": "r²SCAN+U (U = 2.3 eV on Co and 1.4 eV on Ti)", "starting_structure": "a calculated one from the Materials Project"}, "ground_state": {"method": "r²SCAN+U", "program": "dft", "energy_above_hull_meV_per_atom": 42, "magnetic_order": "antiferromagnetic", "kind_of_order_is_decided_in_this_method": false}, "notes_on_the_results": {"notes": ["Every transition is moved up by 0.70 eV, which makes the least direct gap 1.50 eV, as in HSE06. That is also its band gap, to within 0.02 eV.", "The transition across r²SCAN+U's least direct gap is weak: its Kane energy 2|p|²/m is 0.06 eV, as a mean over polarisations (0.00 across c and 0.17 along c). No transition at that point up to 3.0 eV higher has a mean Kane energy of 1 eV. But absorption is strong just above that gap, so the transition across the least direct gap doesn't describe the edge.", "Up to 9 eV, the mean ε₂, smoothed by 0.1 eV, has peaks of 4.1 at 1.9 eV, 1.8 at 2.3 eV, 2.4 at 5.2 eV and 1.8 at 7.9 eV.", "Light of 589 nm lies above the direct gap, so the index there is the real part of a complex one, which we haven't tested and which can change fast with the wavelength. The mean index doesn't rise from 656 nm to 486, where it is 2.61 and 1.53, so it has no Abbe number.", "Sunlight (AM1.5G) offers 29.3 mA/cm² above the band gap of 1.49 eV, of which a film 500 nm thick on a mirror, with no reflection at its front, absorbs 20.7. With only the radiative loss of a perfect absorber with that gap, a film's efficiency would be 22.6%.", "HSE06 can hold up moments and open a false gap in a compound of a 4d or 5d metal that is really a metal, as many ruthenates and molybdates are.", "The remaining notes are on the crystal's structure and ground state.", "The lowest calculated mixture of competing phases rests on the fitted energy of Co, with which that metal's compounds are usually off by 0.1 eV for each of its atoms, and seldom by over 0.3. Alloys and other metal-rich compounds of Co are left out in r²SCAN+U, and one of them might lower the mixture.", "The magnetic order is undecided, since the lowest states are too close to rank with confidence."]}, "run_times": {"this_property": ["HSE06 single point with band energies (72 atoms, 4 k-points, bands at 3 k-points, spin-polarised): 3.2 min on 32 vCPUs (AMD EPYC).", "r²SCAN+U single point with independent-particle optics (72 atoms, 64 k-points, 516 bands, k·p interpolation between the k-points, spin-polarised): 5.3 min on 16 vCPUs (AMD EPYC).", "r²SCAN+U single point with independent-particle optics (72 atoms, 64 k-points, 1 k-point for the optics, 149 empty bands, spin-polarised): 5.3 min on 16 vCPUs (AMD EPYC).", "Together these used 4.5 vCPU-hours."]}}